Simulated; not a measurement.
{"formula": "HgCd2O3", "space_group": "R-3m", "property": "a calculation that gave no result", "of": {"calculation": "a search for hops in a learned potential", "settings": {"ion": "O", "by": "interstitial"}}, "method": {"name": "a search for hops in a learned potential, for the crystal as relaxed in r²SCAN", "program": "UPET 0.3.1, and the DFT code"}, "notes": ["The remaining notes are on the crystal's structure and ground state.", "The gap of an oxide of Zn, Cd, In or tetravalent Sn in r²SCAN is often half the real one."], "structure": {"cell": {"a": 3.42, "c": 26.827}, "sites": [["Hg", "3a", 0, 0, 0], ["Cd", "6c", 0, 0, 0.2161], ["O", "3b", 0, 0, 0.5], ["O", "6c", 0, 0, 0.0736]], "relaxed_in": "r²SCAN", "starting_structure": "a calculated one from the Alexandria database"}, "ground_state": {"method": "r²SCAN", "program": "dft", "energy_above_hull_meV_per_atom": 7, "magnetic_order": "none"}, "notes_on_the_results": {"notes": ["No barrier is given for interstitial O, since the search in the learned potential failed to reach the saddle of a hop that may decide the barrier, and a second search, in PET-OMat, gave no sound path either. So DFT had no sound path to calculate. The search ran in the learned potential PET-MAD, in a supercell of 96 atoms that repeats every 11.9 Å, with the crystal's lattice held. The interstitial and its saddles were then relaxed again in a cell of 192 atoms (13.7 Å), whose energies are given. The potential has no notion of charge. The interstitial can rest in several forms. Form A is at (0.23, 0.12, 0.49), with 1 O at 1.45 Å. Form B, which is 0.17 eV higher, is at (0.33, 0.67, 0.19), with 1 O at 1.44 Å. Form C, which is 0.26 eV higher, is a pair of O atoms 1.46 Å apart that share one O2 site. Energies are counted from the interstitial's lowest form. The interstitial's lowest hops are one from form A to form A, of 0.72 Å, with its saddle at 0.32 eV; one from form A to form B, of 0.72 Å, at 0.47 eV; one from form C to form C, in which the interstitial only turns in place, 2 atoms moving by 0.83 and 0.79 Å, at 0.70 eV (0.99 in the smaller cell); one from form A to form A, of 2.85 Å, at 1.26 eV; another from form A to form A, of 2.85 Å, at 1.26 eV. Of 40 candidate hops, 15 were followed to a saddle, and 9 of those proved to be several hops in a row. As the potential relaxes them, without DFT, the hops that it followed to a saddle cross the crystal in the ab plane at 1.26 eV, which is at best an upper limit. That figure doesn't count as a value. Halfway along, and roughly relaxed by the potential in the smaller cell, one hop whose saddle wasn't reached lies at 0.80 eV. The search broke down there, so that is no result. Its band had its highest image at 3.94 eV when given up, which is no result either. The search was then repeated with PET-OMat as the potential. As the potential relaxes them, without DFT, the hops that it followed to a saddle cross the crystal in the ab plane at 0.55 eV, which is at best an upper limit. That figure doesn't count as a value. Halfway along, and roughly relaxed by the potential in the smaller cell, one hop whose saddle wasn't reached lies at 0.54 eV. The search broke down there, so that is no result. Its band had its highest image at 1.04 eV when given up, which is no result either. Every barrier, place, length and energy here, but the perfect crystal's, comes from structures that the learned potential relaxed and DFT didn't. Fixed settings of the search for hops, unless a run says otherwise: BFGS relaxes the defect's forms to 0.015 eV/Å or for 150 steps, whichever comes first. Each hop is first relaxed halfway along, in up to 5 of the roomiest ways past the atoms in between. Only hops that may bear on a barrier, and a few more, get a band, by one of those ways. Another way gets one only if its middle lies below that band's top, so a lower way can be missed. A band starts with 5 to 9 images between its ends, and has springs of 1 eV/Å² and the improved tangent. FIRE moves it to 0.3 eV/Å or for 25 steps, and then, with its top image climbing and looser limits for the others, to 0.04 eV/Å or for 80 steps. A band that passes a resting place is split there. A top image that hasn't settled is then moved on its own, by BFGS. A hop is given up if its ends relax to other places, if over 0.12 eV/Å is left on its top image, or if an atom jumps over 2.2 Å between images. In a larger cell BFGS relaxes each form and saddle to 0.01 eV/Å or for 110 steps, with a saddle kept from moving along its unstable mode, or along its band if none is found. It counts as lost there if its fastest atom's distance to one of its 4 nearest neighbours changes by over 0.3 Å. Any band still running 120 minutes into the search is stopped, and so is any relaxation at 180 minutes. Fixed settings of the denser bands in PET-MAD: up to 12 hops that still have no saddle, and may decide the easiest path or the barrier that was asked for, get such bands from two starts, and keep the lower. Those have 7 to 35 images between their ends, whatever number the run has set, and springs of 5 eV/Å². FIRE moves them whole for up to 250 steps, and only then do their top images climb, by BFGS. They are given up 220 minutes into the search, and in this potential the search's other two limits on time are 180 minutes longer than usual. Within one search, any second potential only recalculates the energies, with no atom moved, and its figures aren't given here."]}, "run_times": {"this_calculation": ["The learned potential PET-MAD, relaxations and nudged elastic bands for an interstitial's hops, then single points of the smaller cell in PET-OMat (97 atoms, at least 15 paths, minima and saddles relaxed again with 193 atoms): 4.3 h on 16 vCPUs (AMD EPYC).", "The learned potential PET-OMat, relaxations and nudged elastic bands for an interstitial's hops, then single points of the smaller cell in PET-MAD (97 atoms, at least 21 paths, minima and saddles relaxed again with 193 atoms): 4.3 h on 16 vCPUs (AMD EPYC).", "Together these used 138 vCPU-hours."]}}